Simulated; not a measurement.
{"formula": "Cs3GeF7", "space_group": "P4/mbm", "property": "spin–orbit splittings at the band edges", "method": {"name": "r²SCAN with spin–orbit coupling", "program": "dft", "known_error": "In our tests on 11 semiconductors with no atom heavier than tellurium, r²SCAN's split-off energies were typically 5% under the measured ones (in Carrier and Wei, arXiv:cond-mat/0403409), while its gaps are usually too narrow, and its spin splittings have had only one test against measurement (Sakano et al., arXiv:1205.3005)."}, "notes": ["The bands, and so the gap, were made self-consistent with spin–orbit coupling, with no atom moved.", "The crystal has an inversion, which with time reversal keeps every level twofold, so no band's spins are split.", "The remaining notes are on the crystal's structure and ground state.", "The gap of a halide in r²SCAN is typically 25 to 35% too narrow, by our tests."], "structure": {"cell": {"a": 8.349, "c": 6.26}, "sites": [["Cs", "2a", 0, 0, 0], ["Cs", "4h", 0.1924, 0.6924, 0.5], ["Ge", "2d", 0, 0.5, 0], ["F", "2b", 0, 0, 0.5], ["F", "4g", 0.1527, 0.6527, 0], ["F", "8k", 0.3924, 0.8924, 0.2054]], "relaxed_in": "r²SCAN", "starting_structure": "a measured one from the Crystallography Open Database"}, "values": {"r²SCAN_gap_without_the_coupling_eV": 5.66, "r²SCAN_gap_with_the_coupling_eV": 5.66, "valence_top_at": "Γ", "conduction_bottom_at": "Γ", "valence_spin_splitting_meV": 0, "valence_spin_splitting_coefficient_α_eV_Å": 0, "conduction_spin_splitting_meV": 0, "conduction_spin_splitting_coefficient_α_eV_Å": 0}, "ground_state": {"method": "r²SCAN", "program": "dft", "energy_above_hull_meV_per_atom": 0, "magnetic_order": "none"}, "notes_on_the_results": {"notes": ["Without the coupling, neither edge is a threefold level that lies clear of the other bands, so no split-off energy is given."]}, "run_times": {"this_property": ["r²SCAN+SOC single point with band energies (22 atoms, 24 k-points, with a search for the band edges over many further k-points): 23 s on 16 vCPUs (AMD EPYC)."]}}